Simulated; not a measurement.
{"formula": "Rb2AgCu2F7", "space_group": "I4/mmm", "property": "orbital make-up of the electronic states", "method": {"name": "r²SCAN+U (U = 3 eV on Cu), with Löwdin's projections of the states", "program": "our DFT code", "known_error": "In our tests on eleven compounds of Cr to Ni, VASP's U, which acts on other orbitals than our DFT code's, gave the d states 1 to 9 points more of the valence edge, in one made the lowest empty state another band's, and moved the d states' centre up by up to 0.4 eV and the anion's p down by up to 0.6 in the five where those were compared, while another choice of orbitals often changes a share by 10 to 60% of itself."}, "notes": ["Our DFT code projects the states on free atoms' orbitals, made orthogonal by Löwdin's method, and our own script averages over energy, so counts and shares are approximate.", "A shell's centre is the mean energy of the middle 80% of its filled states, over all its element's atoms, and its marks are the means around their 10% and 90% points. Its count includes its share of the bonds, so a formally empty shell has one too.", "What a shell has below the lowest energy that is counted, as in the 2s bands of N, O and F, is left out, so its count can be short.", "Energies are from the valence-band top, and states are counted down to −12 eV, or −17 for Rb 4p. A shell may have gaps between its marks, so its centre is a mean and needn't be a level. Weight in a distant band can pull a mark far out, and the centre too.", "The U lowers the filled states of the shell that it acts on and raises the empty ones, so these figures depend on its size.", "The shares of the highest filled and the lowest empty state are means over any states that are degenerate with them. Those within 0.3 eV can differ, since a flatter band nearby can outweigh that state.", "The rest of the states lies in shells that aren't named, such as most elements' outer s, or in no orbital, as between the atoms. Most metals' empty p shells aren't projected on, so their neighbours' counts and shares take in part of that weight.", "These states are calculated without spin–orbit coupling, which would split Rb 4p.", "The remaining notes are on the crystal's structure and ground state.", "In our tests on five chlorides and bromides, the gap in r²SCAN with a U was up to 1.5 eV too narrow. We have tested no fluoride, whose gap may be several eV too narrow.", "r²SCAN+U can choose the wrong magnetic order, or give one to a crystal that really has none.", "Where Cu is beyond divalent, the gap and the moments can be false: r²SCAN with a U gave both to LaCuO₃, whose films are paramagnetic metals (Wang et al., arXiv:2504.07369, 2025)."], "caution": "The crystal's structure or ground state is in some doubt; see the notes after the results.", "structure": {"cell": {"a": 4.152, "c": 20.692}, "sites": [["Rb", "4e", 0, 0, 0.1796], ["Ag", "2a", 0, 0, 0], ["Cu", "4e", 0, 0, 0.4092], ["F", "2b", 0, 0, 0.5], ["F", "4e", 0, 0, 0.3172], ["F", "8g", 0, 0.5, 0.087]], "relaxed_in": "r²SCAN+U (U = 3 eV on Cu)", "starting_structure": "a calculated one from the Alexandria database"}, "values": {"filled_shells": {"Rb 4p": {"electrons_per_atom": 6.0, "centre_eV": -9.26, "lower_mark_eV": -9.4, "upper_mark_eV": -8.8}, "Ag 4d": {"electrons_per_atom": 10.0, "centre_eV": -0.89, "lower_mark_eV": -2.1, "upper_mark_eV": -0.7}, "Cu 3d": {"electrons_per_atom": 9.1, "centre_eV": -3.61, "lower_mark_eV": -5.8, "upper_mark_eV": -1.5}, "F 2p": {"electrons_per_atom": 5.8, "centre_eV": -3.47, "lower_mark_eV": -5.5, "upper_mark_eV": -1.9}}, "shares_within_0.3_eV_of_the_valence_band_top_percent": {"Cu 3d": 50, "F 2p": 48, "Ag 4d": 1, "the rest": 1}, "shares_within_0.3_eV_of_the_conduction_band_bottom_percent": {"Cu 3d": 80, "F 2p": 15, "the rest": 5}, "shares_of_the_highest_filled_state_percent": {"F 2p": 50, "Cu 3d": 49, "the rest": 1}, "shares_of_the_lowest_empty_state_percent": {"Cu 3d": 82, "F 2p": 10, "the rest": 8}}, "ground_state": {"method": "r²SCAN+U", "program": "our DFT code", "energy_above_hull_meV_per_atom": 61, "magnetic_order": "antiferromagnetic"}, "notes_on_the_results": {"notes": ["The highest energy at which Rb 4p holds most of the states is −9.05 eV, and the next band begins 1.85 eV above that.", "The remaining notes are on the crystal's structure and ground state.", "The electrons with a U may settle in several states, and this is the lowest that a search found in this cell."]}, "run_times": {"this_property": ["Our DFT code, r²SCAN+U single point with density of states (24 atoms, 5×5×5 k-mesh, 10×10×10 k-mesh for the density of states, spin-polarised): 1.9 min on 16 vCPUs (Intel Xeon)."]}}